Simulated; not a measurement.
{"formula": "PaHSeI", "space_group": "R3m", "property": "relaxed structure and formation energy", "method": {"name": "r²SCAN+rVV10", "program": "dft", "known_error": "On compounds of Pa to Cm in our tests, with or without rVV10, it missed over 50 measured formation enthalpies by 0.07 to 0.08 eV per atom and 147 volumes by 2.2% on average. Its competing phases and elements may have used any of our builds. Put on one zero, their energies agreed within 0.13 meV per atom in nine of ten, but about one magnetic run in fifty ended in another state."}, "notes": ["A learned potential took the relaxation's first steps, and DFT finished it. No distortion of lower symmetry was looked for, except any that an order of spins or orbitals brings, so the crystal may be unstable against one.", "The hull is built from a list of measured and predicted phases of these elements, in the same method. Most of those were relaxed by a learned potential and then loosely by DFT, which in a few left the potential's cell as it was.", "In our tests the cohesive energies of Th to Cm missed by up to 1 eV per atom.", "The formation energy leaves out zero-point energy, which matters with so much hydrogen.", "Our list of phases has no other structure of this formula, so none was compared.", "Few compounds of Pa have been made, so a missing competing phase is likelier than usual.", "A partly filled 5f shell has several states in r²SCAN, and a calculation can end in one that is up to 0.1 eV per atom above the lowest, with another gap and another ranking of the magnetic orders.", "The moments on protactinium are the spins alone, without the orbital moment, which opposes the spin and is usually as large or larger. The real moments on protactinium, and their order, may be quite different, or they may vanish.", "Protactinium has no stable isotope, so this crystal is radioactive.", "r²SCAN puts the filled 5f levels of protactinium too high and the empty ones too low, which can close a gap, and then makes its magnetic order unreliable.", "r²SCAN+rVV10 can give a metal moments that are too large, or that the real one lacks, and can choose the wrong order."], "caution": "Some of these results are doubtful; see the notes after them.", "structure": {"cell": {"a": 3.983, "c": 21.541}, "sites": [["Pa", "3a", 0, 0, 0], ["H", "3a", 0, 0, 0.341], ["Se", "3a", 0, 0, 0.588], ["I", "3a", 0, 0, 0.7703]], "relaxed_in": "r²SCAN+rVV10", "before_relaxation": {"source": "a calculated one from the Alexandria database", "space_group": "R3m", "cell": {"a": 3.991, "c": 22.604}, "sites": [["Pa", "3a", 0, 0, 0], ["H", "3a", 0, 0, 0.3403], ["Se", "3a", 0, 0, 0.5917], ["I", "3a", 0, 0, 0.7654]]}}, "values": {"formation_energy_eV_per_atom": -1.174, "energy_above_hull_meV_per_atom": 0, "cohesive_energy_eV_per_atom": 4.51, "band_gap_eV": 0.0, "states_at_fermi_level_per_eV_per_atom": null, "unenhanced_sommerfeld_coefficient_mJ_per_K2_per_mol_of_atoms": null, "density_g_per_cm3": 7.37, "volume_Å3_per_atom": 24.67, "magnetic_order": "ferromagnetic", "kind_of_order_is_decided_in_this_method": false, "net_moment_μB_per_formula_unit": 1.0, "formation_energy_with_spin_orbit_eV_per_atom": -1.173, "band_gap_with_spin_orbit_eV": 0.0, "states_at_fermi_level_with_spin_orbit_per_eV_per_atom": null, "dimensions_of_bonding": 2, "is_polar": true, "nearest_neighbours_Å": {"Pa–H": 2.31, "Pa–Se": 2.86, "H–I": 3.09}, "neighbours": {"Pa": "3 H at 2.31 Å, 3 Se at 2.86 Å and 3 I at 3.21 Å", "H": "3 Pa at 2.31 Å", "Se": "3 Pa at 2.86 Å", "I": "3 H at 3.09 Å and 3 Pa at 3.21 Å"}, "shortest_distances_of_other_pairs_Å": {"Pa–Pa": 3.98}, "lowest_mixture_of_other_formulas": [{"formula": "PaH2I2", "space_group": "R-3m", "share_of_atoms": 0.375, "formation_energy_eV_per_atom": -0.87, "structure_is_from": "Alexandria"}, {"formula": "Pa2HSe3", "space_group": "Pnma", "share_of_atoms": 0.3, "formation_energy_eV_per_atom": -1.473, "structure_is_from": "Alexandria"}, {"formula": "PaHSe2", "space_group": "R3m", "share_of_atoms": 0.2, "formation_energy_eV_per_atom": -1.3, "structure_is_from": "Alexandria"}, {"formula": "PaI4", "space_group": "P2_1/c", "share_of_atoms": 0.125, "formation_energy_eV_per_atom": -1.122, "structure_is_by_analogy": true}], "energy_above_that_mixture_meV_per_atom": -6}, "notes_on_the_results": {"notes": ["The values with spin–orbit coupling rest on a further run, with no atom moved and the spins started along c. All the others leave it out. With Pa to Cm we haven't tested the coupling's effect on the formation energy against measurement, and it can differ much between functionals and between programs. The states vary steeply with energy near the Fermi level, so their average can be far from the density at that level itself.", "Through its 3 H, 3 Se and 3 I, Pa shares faces with 6 Pa.", "The strongest bonds, judged by their lengths, form layers, and the shortest contact between those is Se–I at 3.98 Å.", "The formation energy is relative to tetragonal Pa, H₂ molecules, trigonal Se and solid I₂.", "The relaxed crystal is itself among the listed phases, one from Alexandria.", "The magnetic order is undecided, since the lowest states are too close to rank with confidence.", "No value is given for the states at the Fermi level or the Sommerfeld coefficient, since the states vary too steeply with energy there for an average to describe them."]}, "run_times": {"relaxation_and_ground_state": ["The learned potential PET-MAD, first guess at the structure, which DFT may not use (4 atoms): 11 s on 4 vCPUs (AMD EPYC).", "r²SCAN+rVV10 single point, 9 runs: from 9 s (4 atoms, 100 k-points, spin-polarised) to 16 s (4 atoms, 242 k-points, spin-polarised, light settings) on 4 vCPUs (AMD EPYC), summing to 1.9 min.", "r²SCAN+rVV10 single point, 6 runs (spin-polarised, light settings): from 9 s (8 atoms, 128 k-points) to 31 s (16 atoms, 128 k-points) on 16 vCPUs (AMD EPYC), summing to 85 s.", "r²SCAN+rVV10 relaxation, 6 runs (spin-polarised): from 13 s (4 atoms, 400 k-points, 7 steps) to 3.1 min (16 atoms, 784 k-points, 2 steps) on 16 vCPUs (AMD EPYC), summing to 6.8 min.", "r²SCAN+rVV10 single point (16 atoms, 400 k-points, spin-polarised, light settings): 2.2 min on 16 vCPUs (AMD EPYC).", "r²SCAN+rVV10 relaxation, 2 runs (16 atoms, spin-polarised): 8.2 min (96 k-points, 7 steps) and 10 min (784 k-points, 2 steps) on 16 vCPUs (AMD EPYC).", "r²SCAN+rVV10 single point with band energies, 2 runs (4 atoms, 3,136 k-points, spin-polarised): 23 s (bands at 276 k-points) and 34 s (bands at 25 k-points) on 16 vCPUs.", "r²SCAN+rVV10 single point with density of states (4 atoms, 1,728 k-points, spin-polarised): 20 s on 16 vCPUs (AMD EPYC).", "r²SCAN+rVV10+SOC single point with density of states (4 atoms, 1,728 k-points): 35 s on 16 vCPUs (AMD EPYC).", "Together these used 8.3 vCPU-hours."]}}